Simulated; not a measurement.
{"formula": "LaY6Pd3", "space_group": "Cmc2_1", "property": "magnetic ground state among collinear orders", "method": {"name": "r²SCAN", "program": "dft", "known_error": "On metals with no moment on V to Ni or in an f shell in our tests, it told rightly whether a magnet has a net moment or is an antiferromagnet in 4 of 7, gave moments to 7 of 18 that have no magnetic order, and made weak magnets' moments several times too large. Its competing phases and elements may have used any of our builds. Put on one zero, their energies agreed within 0.13 meV per atom in nine of ten, but about one magnetic run in fifty ended in another state."}, "structure": {"cell": {"a": 11.354, "b": 13.308, "c": 7.335}, "sites": [["La", "4a", 0, 0.1856, 0], ["Y", "4a", 0, 0.2703, 0.4604], ["Y", "4a", 0, 0.4718, 0.1165], ["Y", "8b", 0.1714, 0.0411, 0.6194], ["Y", "8b", 0.2217, 0.311, 0.7706], ["Pd", "4a", 0, 0.0755, 0.3271], ["Pd", "8b", 0.1914, 0.3949, 0.4049]], "relaxed_in": "r²SCAN", "starting_structure": "a calculated one from the Alexandria database"}, "values": {"magnetic_order": "none", "kind_of_order_is_decided_in_this_method": true, "net_moment_μB_per_formula_unit": 0.0}, "ground_state": {"method": "r²SCAN", "program": "dft", "energy_above_hull_meV_per_atom": 53}, "notes_on_the_results": {"notes": ["No lower state came from starting with parallel or opposed spins. The first, coarse run had moments, which died in the relaxation."]}}